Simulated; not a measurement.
{"formula": "CeSe2Br2", "space_group": "C2/m", "property": "phonon spectrum", "method": {"name": "harmonic phonons by finite displacements in r²SCAN+rVV10", "program": "The DFT code for the forces and phonopy 4.13 for the interpolation, with our own scripts for the force constants and sums", "known_error": "In our tests of r²SCAN on insulators without moments, the highest optical frequency at Γ, without any longitudinal shift, was typically 1.3% from the measured one (91 crystals) and the entropy at 298 K 1.2% (62), with nine in ten within about 6 and 4%, but one soft polar mode was 30% too low."}, "notes": ["The force constants are from frozen waves at 6 distinct wavevectors, on a superlattice that is at least 14 Å across.", "The LO–TO splitting is from Born charges and ε∞ found by perturbation theory with r²SCAN.", "The optical frequencies at Γ are without the shift of the longitudinal modes.", "The sums over the modes are given whether or not the crystal survives to each temperature, and leave out anharmonicity and thermal expansion.", "An instability between the calculated wavevectors could be missed, as could a weak one to a uniform strain.", "The Debye temperature is that of a Debye spectrum with the same mean frequency, and can lie far from the usual one, which rests on the sound waves.", "The dispersion's lines are in the reciprocal axes of the conventional cell, and run from Γ up to the wave that doubles the primitive cell. A point with * is interpolated, which is least sure for the lowest branches, and can make a real mode imaginary. At ζ = 0 the longitudinal modes have their shift for that direction.", "Wavevectors q are in the reciprocal axes of the conventional cell. After ≡ comes the shortest equivalent one.", "The remaining notes are on the crystal's structure and ground state.", "r²SCAN leaves the 4f electron of trivalent Ce at the Fermi level, which can make an insulator a metal. A partly filled 4f shell has several states in r²SCAN, and a calculation can end in one that is up to 0.1 eV per atom above the lowest."], "caution": "The crystal's structure or ground state is in some doubt; see the notes after the results.", "structure": {"cell": {"a": 7.098, "b": 13.341, "c": 7.102, "beta": 112.45}, "sites": [["Ce", "4g", 0, 0.148, 0], ["Se", "4i", 0.1406, 0, 0.333], ["Se", "4i", 0.3317, 0, 0.1321], ["Br", "8j", 0.2716, 0.2973, 0.253]], "relaxed_in": "r²SCAN+rVV10", "starting_structure": "a calculated one from the Alexandria database"}, "values": {"has_imaginary_modes": false, "highest_frequency_cm-1": 317, "optical_frequencies_at_gamma_cm-1": [34, 47, 54, 60, 61, 73, 75, 78, 93, 97, 101, 118, 118, 119, 119, 123, 125, 140, 146, 147, 159, 164, 171, 186, 186, 312, 313], "highest_longitudinal_frequency_at_gamma_cm-1": 314, "frequencies_at_zone_boundary_cm-1": {"q = (0, 0, 1/2)": [16, 20, 31, 37, 50, 55, 57, 64, 72, 75, 75, 93, 94, 104, 115, 117, 119, 120, 125, 125, 135, 146, 147, 159, 162, 172, 184, 196, 313, 313], "q = (1/2, 1/2, 0)": [24, 26, 34, 46, 53, 54, 60, 60, 68, 71, 75, 89, 93, 94, 118, 119, 122, 125, 126, 132, 140, 142, 153, 154, 172, 174, 188, 190, 312, 314], "q = (1, 0, 1/2) ≡ (0, 1, 1/2)": [24, 34, 38, 40, 48, 55, 62, 64, 68, 69, 78, 80, 93, 94, 115, 118, 122, 126, 129, 134, 138, 140, 144, 156, 174, 181, 186, 195, 312, 313], "q = (1, 0, 0) ≡ (0, 1, 0)": [24, 29, 36, 37, 56, 57, 62, 64, 64, 69, 81, 85, 87, 96, 113, 118, 118, 124, 126, 138, 139, 140, 143, 157, 173, 183, 185, 205, 312, 313], "q = (1/2, 1/2, 1/2)": [26, 31, 34, 48, 50, 52, 56, 62, 64, 71, 78, 91, 92, 100, 118, 118, 123, 123, 125, 129, 139, 143, 154, 158, 165, 173, 191, 192, 308, 317]}, "dispersion_cm-1": {"(ζ, 0, 0)": {"ζ = 0": [0, 0, 0, 34, 47, 54, 60, 61, 74, 75, 78, 93, 97, 101, 118, 119, 119, 119, 125, 131, 140, 146, 147, 164, 171, 179, 186, 188, 313, 313], "ζ = 1/2*": [24, 35, 38, 42, 47, 54, 56, 63, 64, 73, 78, 89, 92, 94, 118, 118, 122, 124, 127, 134, 139, 141, 147, 166, 167, 177, 181, 193, 312, 314], "ζ = 1": [24, 29, 36, 37, 56, 57, 62, 64, 64, 69, 81, 85, 87, 96, 113, 118, 118, 124, 126, 138, 139, 140, 143, 157, 173, 183, 185, 205, 312, 313]}, "(0, ζ, 0)": {"ζ = 0": [0, 0, 0, 34, 47, 54, 60, 61, 73, 75, 80, 93, 97, 101, 118, 118, 119, 120, 123, 125, 140, 147, 147, 159, 171, 186, 186, 201, 312, 313], "ζ = 1/2*": [15, 20, 35, 38, 45, 52, 59, 61, 71, 77, 79, 88, 94, 97, 114, 118, 119, 123, 126, 130, 140, 145, 147, 151, 179, 182, 184, 204, 312, 313], "ζ = 1": [24, 29, 36, 37, 56, 57, 62, 64, 64, 69, 81, 85, 87, 96, 113, 118, 118, 124, 126, 138, 139, 140, 143, 157, 173, 183, 185, 205, 312, 313]}, "(0, 0, ζ)": {"ζ = 0": [0, 0, 0, 34, 47, 54, 60, 61, 73, 75, 78, 93, 97, 101, 118, 118, 119, 119, 124, 125, 140, 146, 147, 159, 164, 171, 186, 194, 313, 313], "ζ = 1/4*": [11, 14, 25, 33, 49, 55, 57, 62, 74, 74, 76, 93, 95, 103, 117, 117, 118, 120, 125, 126, 138, 146, 147, 159, 162, 172, 185, 195, 313, 313], "ζ = 1/2": [16, 20, 31, 37, 50, 55, 57, 64, 72, 75, 75, 93, 94, 104, 115, 117, 119, 120, 125, 125, 135, 146, 147, 159, 162, 172, 184, 196, 313, 313]}}, "density_of_states": {"bin_width_cm-1": 20, "percent_of_modes": [1, 10, 13, 13, 9, 9, 15, 10, 7, 7, 0, 0, 0, 0, 0, 7]}, "mean_frequency_cm-1": 117, "mean_frequency_by_element_cm-1": {"Ce": 126, "Se": 129, "Br": 102}, "debye_temperature_of_the_mean_frequency_K": 225, "widest_gap_cm-1": 103, "branch_groups": [{"branches": 14, "range_cm-1": [0, 104], "kinetic_energy_percent": {"Se": 43, "Br": 40, "Ce": 17}}, {"branches": 14, "range_cm-1": [113, 205], "kinetic_energy_percent": {"Br": 46, "Se": 28, "Ce": 26}}, {"branches": 2, "range_cm-1": [308, 317], "kinetic_energy_percent": {"Se": 99}}], "zero_point_energy_meV_per_atom": 21.8, "vibrational_free_energy_meV_per_atom": {"50 K": 20, "100 K": 13, "200 K": -17, "298 K": -57, "600 K": -226, "1000 K": -509}, "vibrational_entropy_J_per_K_mol_atoms": {"50 K": 8.8, "100 K": 20.0, "200 K": 34.9, "298 K": 44.3, "600 K": 61.4, "1000 K": 74.1}, "isochoric_heat_capacity_J_per_K_mol_atoms": {"50 K": 12.3, "100 K": 19.4, "200 K": 23.1, "298 K": 24.1, "600 K": 24.7, "1000 K": 24.9}, "isochoric_specific_heat_at_298_K_J_per_g_K": 0.263, "mean_on_site_force_constant_N_per_m": {"Ce": 161, "Se": 115, "Br": 59}, "rms_displacement_along_one_axis_at_298_K_Å": {"Ce": 0.128, "Se": 0.165, "Br": 0.156}, "rms_displacement_along_one_axis_at_0_K_Å": {"Ce": 0.039, "Se": 0.053, "Br": 0.053}, "rms_displacement_by_axis_at_298_K_Å": {"Ce": {"a": 0.123, "b": 0.111, "c": 0.142}, "Se": {"a": 0.166, "b": 0.15, "c": 0.18}, "Br": {"a": 0.15, "b": 0.168, "c": 0.138}}}, "ground_state": {"method": "r²SCAN+rVV10", "program": "dft", "energy_above_hull_meV_per_atom": 66, "magnetic_order": "none"}, "notes_on_the_results": {"notes": ["The zone's boundary is listed only where a wave doubles the cell. The softest mode there has 40% of its kinetic energy on Se, 31% on Ce and 28% on Br, and moves the atoms mostly along a. Se moves furthest.", "The remaining notes are on the crystal's structure and ground state.", "The crystal's relaxation moved far from the starting structure.", "At its size, the gap in r²SCAN+rVV10 is typically 20 to 40% too narrow, by our tests, and can be under half the real one.", "Its Ce comes out tetravalent, with no moment, which is doubtful in a compound without N, O, F or Cl: in our tests Ce was trivalent in all 30 such compounds that had a gap and a measured structure, though most of their formulas ask for that. So the real crystal, if it exists, may have moments on Ce, and then a narrower gap or none, whatever the method's usual error."]}, "run_times": {"this_property": ["r²SCAN+rVV10 single point, 79 runs: from 10 s (10 atoms, 192 k-points) to 2.7 min (20 atoms, 96 k-points) on 16 vCPUs, summing to 69 min.", "r²SCAN DFPT permittivity and Born charges with their ground state (10 atoms, 135 k-points, 240-point k-mesh for the field's response in a reduced basis, 768-point k-mesh for the sum of the electric susceptibility): 12 min on 16 vCPUs (Intel Xeon).", "phonopy, phonon spectrum and thermal properties from given force constants (10 atoms): 2 s on 4 vCPUs (AMD EPYC).", "phonopy, phonon density of states from given force constants (10 atoms): 2 s on 4 vCPUs (AMD EPYC).", "phonopy, phonon dispersion from given force constants (10 atoms): 2 s on 4 vCPUs (AMD EPYC).", "Together these used 22 vCPU-hours."]}}